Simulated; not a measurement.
{"formula": "Mn2Rh9Ir", "space_group": "P4/mmm", "property": "magnetic ground state among collinear orders", "method": {"name": "r²SCAN", "program": "dft", "known_error": "On metals of V to Ni other than oxides and halides in our tests, it told rightly whether a magnet has a net moment or is an antiferromagnet in 82 of 96, made strong magnets' net moments 14% too large on average, and gave moments to 13 of 22 that have no magnetic order. Its competing phases and elements may have used any of our builds. Put on one zero, their energies agreed within 0.13 meV per atom in nine of ten, but about one magnetic run in fifty ended in another state."}, "notes": ["The moments are spins alone, and a site's is that within a sphere whose radius is about 0.4 of its atom's shortest bond.", "A label such as Rh4 counts that element's sites, in the structure's order.", "The values with spin–orbit coupling rest on a further run, with no atom moved and the spins started along c. All the others leave it out.", "Plain r²SCAN's moments in the antiferromagnetic metals that we tested were about right where the measured ones are large, but 1 to 2 μB too high where those are about 2 μB or less. Plain r²SCAN also gives moments, small or large, to many metals that have no magnetic order."], "caution": "Some of these results are doubtful; see the notes after them.", "structure": {"cell": {"a": 3.797, "c": 11.456}, "sites": [["Mn", "2g", 0, 0, 0.3352], ["Rh", "1c", 0.5, 0.5, 0], ["Rh", "2e", 0, 0.5, 0.5], ["Rh", "2h", 0.5, 0.5, 0.3332], ["Rh", "4i", 0, 0.5, 0.165], ["Ir", "1a", 0, 0, 0]], "relaxed_in": "r²SCAN", "starting_structure": "a calculated one from the Alexandria database"}, "values": {"magnetic_order": "antiferromagnetic", "kind_of_order_is_decided_in_this_method": true, "net_moment_μB_per_formula_unit": 0.0, "site_moments_μB": {"Mn": [3.73, -3.73], "Rh4": [0.11, -0.11]}, "with_spin_orbit": {"sizes_of_spin_moments_μB": {"Mn": 3.73}}, "without_it_on_the_same_k_points": {"sizes_of_spin_moments_μB": {"Mn": 3.74}}, "list_of_orders": [{"order": "the ground state's order (spins opposed in all of the Mn–Mn pairs at 3.75 Å, none at 3.80 Å and all at 7.72 Å)", "energy_meV_per_magnetic_atom": -51}, {"order": "spins opposed in all of the Mn–Mn pairs at 3.75 Å, none at 3.80 Å and none at 7.72 Å", "energy_meV_per_magnetic_atom": -29}, {"order": "spins opposed in none of the Mn–Mn pairs at 3.75 Å, all at 3.80 Å and all at 7.72 Å", "energy_meV_per_magnetic_atom": -27}, {"order": "spins opposed in none of the Mn–Mn pairs at 3.75 Å, half at 3.80 Å and all at 7.72 Å", "energy_meV_per_magnetic_atom": -24}, {"order": "parallel spins", "energy_meV_per_magnetic_atom": 0}]}, "ground_state": {"method": "r²SCAN", "program": "dft", "energy_above_hull_meV_per_atom": 14}, "notes_on_the_results": {"notes": ["By their coarse meshes of k-points, the list's energies can be several meV off.", "Spins are opposed in all of the Mn–Mn pairs at 3.78 Å and in none at 3.80 Å. The spins form alternating (001) layers, 3.8 to 7.7 Å apart.", "This is the lowest state found from 12 collinear starts. The list's distances and energies, per Mn, are from rougher runs with fewer k-points, on the structure relaxed from parallel spins. With the two compared states relaxed and with the full k-points, this state lies 57 meV per Mn below parallel spins. The list leaves out further states, from −9.2 up."]}}